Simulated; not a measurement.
{"property": "hyperfine couplings of a paramagnetic defect, as ESR and ENDOR would see them", "host": "crystalline InGaZnO₄, with Ga and Zn ordered in rows", "formula": "InGaZnO4", "defect": "F on a site of O next to N on a site of O", "symbol": "F_O–N_O", "charge": 1, "spin_S": "1/2", "lies_on": "site 3 of O's 4 kinds (2 Ga and 2 Zn at a mean 2.03 Å in the crystal) and site 4 of O's 4 kinds (3 In and 1 Zn at a mean 2.12 Å in the crystal)", "method": "Every coupling is calculated by DFT, and not measured, in the plane-wave PAW program VASP 6.6.1 (a patched build), with the tensors as in Szász, Hornos, Marsman and Gali (Phys. Rev. B 88, 075202). Each is under its method's name: the screened hybrid HSE06; DD-PBE0, an unscreened hybrid with a share of 1/ε∞ = 0.247 of exact exchange (with ε∞ from r²SCAN in our DFT code); the meta-GGA r²SCAN; or the GGA PBEsol. With less exact exchange a trapped carrier tends to spread further. The cell has 168 sites, on r²SCAN's lattice from our DFT code, with the Γ point alone, a cutoff of 405 eV and the PAW files F, Ga_d_GW, In_d, N, O and Zn_GW. The starting structure and the spin came from an earlier search over sites, shapes and spins, in r²SCAN and HSE06 in our DFT code. HSE06 relaxed it at that spin, aiming at forces under 0.05 eV/Å. Each method was then made self-consistent at that one structure and spin, from HSE06's orbitals. The contact term includes VASP's perturbative term for the core's polarisation at F, N and O, which VASP finds with a GGA's potential in every method. It leaves out the frozen core's polarisation at Ga, In and Zn. The calculation is scalar-relativistic, with no spin–orbit coupling, and so has no g shift and no orbital term. It has no vibrations either. Nuclear spins, moments and abundances are from EasySpin's table, after Stone (IAEA INDC(NDS)-0658 and 0650). For Zn the quadrupole moment is from Stone's later table (INDC(NDS)-0833).", "lab_check": "For nuclei other than transition-metal guests' own, the method passed its check against 73 measured couplings of 45 centres: HSE06's median error in a coupling's size was 7%, with 65 within 30%. DD-PBE0's was 7%, r²SCAN's 10% and PBEsol's 19%. HSE06's median error in 16 measured quadrupole couplings' sizes was 8%, and 58 of 71 centres had the point group of their source's model. Signs weren't checked, and many of the measured values were read from abstracts or from others' tables. Another 8 measured centres have no finished calculation.", "known_error": "In tests in HSE06 on a few centres, the largest coupling of the atom with the most spin changed by up to 7% in a cell twice as large (5 centres, in SiC, AlN, Si₃N₄ and HfO₂), by up to 3% with a higher cutoff and finer grids (9 centres), and by under 1% when relaxed further (10). In the first two of those tests, weaker couplings changed by up to 11% and 6%. All of those were at the Γ point. For five more centres in smaller cells of InGaZnO₄, In₂O₃ and ZnO, three of them at a mean-value point, the higher cutoff and finer grids changed none by over 4%. In narrower gaps the spin reaches further, and the errors are larger: for Se⁺ in Si, in PBEsol, 512 sites on a mesh changed the nearest Si's coupling by about 20%, and a weaker one by over a factor of two. Each PAW file was tested on a few small radicals or free ions, against all-electron X2C in PySCF in the same functional, with the coupling's operator by our own code. Each isotope below has VASP's error in a for the worst test with s-like spin, and for the worst with pure p or d spin, whose a comes from polarisation alone, where there was such a test. Those errors are percentages of the all-electron HSE06 value, and a positive one lies on the side away from zero. With p or d spin, much of r²SCAN's and PBEsol's difference from HSE06 in a is this error in the core's treatment, so b and the atoms' spins compare the functionals more fairly. The field gradients weren't tested in that way. Quadrupole couplings of B, Zn, Ga, Ge and In may be somewhat off. Searching 61 defects again, with three times the random moves, found a lower state at 7 of their 183 stable charges (4%).", "definitions": "Couplings are for H = S·A·I, with the state's whole spin S, and include the sign of the isotope's magnetic moment. The isotropic part a is the contact term. The axial part b is half of the dipolar principal value of largest size, so an axial tensor has a + 2b along its axis and a − b across it. At g = 2, 28.0 MHz splits a line by 1 mT. Vzz is the electric field gradient's principal value of largest size, and η is |Vxx − Vyy|/|Vzz|. In the methods other than HSE06, b and Vzz are from the principal values whose axes lie nearest to HSE06's. An atom's spin is the net spin, in electrons, of all the space that is nearer to it than to any other atom, so a vacancy's is shared among its neighbours. The parts by angular momentum are those within its PAW sphere, which misses much of a diffuse orbital and can take in some of a neighbour's. Places are in Å from the defect's middle. They and the axes are in the Cartesian frame of the primitive cell below. A small v is a vacancy.", "structure_in_HSE06": {"in_words": "One N lies on a 4-fold site of O, with 2 Ga at 1.92 Å and 1 Zn at 1.95 Å. One F lies on a 4-fold site of O, with 1 Zn at 2.20 Å, 3 In at 2.29 to 2.30 Å and 3 O at 2.76 to 2.82 Å. Those two atoms are 2.86 Å apart.", "atoms_as_element_x_y_z_spin": ["N -0.83 -0.48 1.06 0.86", "F 0.83 0.48 -1.06 0.01", "Ga -0.81 -2.39 0.93 -0.01", "Ga -2.48 0.49 0.92 -0.01", "Zn 0.86 0.49 1.14 0.00", "In 2.59 -0.50 -2.17 0.00", "In -0.88 -0.51 -2.23 0.00", "In 0.86 2.49 -2.18 0.00", "Zn -0.78 -0.45 3.63 0.01", "O 2.49 1.44 -3.05 0.00", "O -2.44 0.45 3.13 0.03", "O -0.83 -2.35 3.13 0.03", "O -0.81 -2.35 -1.03 0.02", "O -2.43 0.47 -1.04 0.02", "O 0.86 -1.37 -3.19 0.00", "O -0.76 1.43 -3.19 0.00", "O 0.94 0.54 3.29 0.01"]}, "spin_on_all_atoms_by_element": {"HSE06": {"F": 0.01, "Ga": -0.01, "In": 0.0, "N": 0.86, "O": 0.13, "Zn": 0.02}, "DD-PBE0": {"F": 0.01, "Ga": -0.01, "In": 0.0, "N": 0.86, "O": 0.13, "Zn": 0.02}, "r²SCAN": {"F": 0.01, "Ga": -0.02, "In": 0.0, "N": 0.83, "O": 0.15, "Zn": 0.03}, "PBEsol": {"F": 0.01, "Ga": -0.01, "In": 0.0, "N": 0.76, "O": 0.2, "Zn": 0.04}}, "isotopes": {"¹⁴N": {"I": "1", "γ/2π_MHz/T": 3.078, "Q_barn": 0.02044, "natural_abundance_percent": 99.632, "tests_on_radicals": {"with s-like spin": {"all_electron_a_in_HSE06_MHz": 127, "VASP's_error_percent": {"HSE06": 2, "r²SCAN": 13, "PBEsol": 5}}, "with pure p spin": {"all_electron_a_in_HSE06_MHz": 26.2, "VASP's_error_percent": {"HSE06": 6, "r²SCAN": 67, "PBEsol": 22}}, "VASP's_error_in_b_in_HSE06_percent": 3}}, "¹⁹F": {"I": "1/2", "γ/2π_MHz/T": 40.078, "natural_abundance_percent": 100.0, "tests_on_radicals": {"with s-like spin": {"all_electron_a_in_HSE06_MHz": 999, "VASP's_error_percent": {"HSE06": -1, "r²SCAN": 7, "PBEsol": 0}}, "with pure p spin": {"all_electron_a_in_HSE06_MHz": 153, "VASP's_error_percent": {"HSE06": 32, "r²SCAN": 205, "PBEsol": 59}}, "VASP's_error_in_b_in_HSE06_percent": 1}}, "⁶⁹Ga": {"I": "3/2", "γ/2π_MHz/T": 10.248, "Q_barn": 0.171, "natural_abundance_percent": 60.108, "tests_on_radicals": {"with s-like spin": {"all_electron_a_in_HSE06_MHz": 1783, "VASP's_error_percent": {"HSE06": -1, "r²SCAN": -3, "PBEsol": 0}}, "with pure p spin": {"all_electron_a_in_HSE06_MHz": -310, "VASP's_error_percent": {"HSE06": 22, "r²SCAN": 31, "PBEsol": 5}}, "VASP's_error_in_b_in_HSE06_percent": -2}}, "⁶⁷Zn": {"I": "5/2", "γ/2π_MHz/T": 2.669, "Q_barn": 0.122, "natural_abundance_percent": 4.1, "tests_on_radicals": {"with s-like spin": {"all_electron_a_in_HSE06_MHz": 577, "VASP's_error_percent": {"HSE06": -2, "r²SCAN": -1, "PBEsol": 0}}, "VASP's_error_in_b_in_HSE06_percent": 3}}, "¹¹⁵In": {"I": "9/2", "γ/2π_MHz/T": 9.386, "Q_barn": 0.77, "natural_abundance_percent": 95.71, "tests_on_radicals": {"with s-like spin": {"all_electron_a_in_HSE06_MHz": 3007, "VASP's_error_percent": {"HSE06": -3, "r²SCAN": 0, "PBEsol": 1}}, "with pure p spin": {"all_electron_a_in_HSE06_MHz": -489, "VASP's_error_percent": {"HSE06": -3, "r²SCAN": 2, "PBEsol": -2}}, "VASP's_error_in_b_in_HSE06_percent": 0}}, "¹⁷O": {"I": "5/2", "γ/2π_MHz/T": -5.774, "Q_barn": -0.0256, "natural_abundance_percent": 0.038, "tests_on_radicals": {"with s-like spin": {"all_electron_a_in_HSE06_MHz": -275, "VASP's_error_percent": {"HSE06": 3, "r²SCAN": 15, "PBEsol": 6}}, "with pure p spin": {"all_electron_a_in_HSE06_MHz": -58.8, "VASP's_error_percent": {"HSE06": 5, "r²SCAN": 69, "PBEsol": 19}}, "VASP's_error_in_b_in_HSE06_percent": 2}}}, "about_the_shells": "No symmetry was imposed on the runs. The approximate point group has those of the crystal's operations that keep the nearby atoms within 0.07 Å (0.2 Å in a flexible network, if its bonds match), and the main spins and their couplings within 15%, in HSE06 or on a mesh if one was run. Spins and tensors are averaged over it, since the supercell and its k-point often have less symmetry than the defect. Where they split like nuclei by more than that, the group found is too low. A shell is the nuclei of one element that lie about as far from the defect's middle and whose principal values match within about 5% of the largest, by symmetry or by chance. Its values are their mean, and its place, neighbours and axis are those of one of them. Only the defect's own atoms, those with the most spin and the most strongly coupled are given, and none that lies nearly as close to the defect's image in the next cell. The values are for one frozen structure, whose spin can be gathered on fewer atoms than ESR finds. A real centre that hops or tunnels between like distortions shows their average, and one on another of the host's sites may differ.", "approximate_point_group": "Cs", "shells": [{"nucleus": "¹⁴N", "count": 1, "role": "the defect's own and the one with the most spin in HSE06", "place_Å": "-0.83 -0.48 1.06", "neighbours": "2 Ga at 1.92 Å and 1 Zn at 1.95 Å", "spin_on_each_atom": {"HSE06": 0.858, "DD-PBE0": 0.858, "r²SCAN": 0.835, "PBEsol": 0.757}, "spin_in_its_sphere_in_HSE06": {"s": 0.022, "p": 0.556}, "isotropic_a_MHz": {"HSE06": 31.6, "DD-PBE0": 31.3, "r²SCAN": 60.0, "PBEsol": 24.7}, "core's_part_of_a_in_HSE06_MHz": -40.5, "axial_b_MHz": {"HSE06": 39.7, "DD-PBE0": 39.7, "r²SCAN": 39.3, "PBEsol": 35.1}, "principal_values_in_HSE06_MHz": [111, -8.04, -8.02], "axis_of_b_in_HSE06": "-0.06 -0.04 1.00", "quadrupole_coupling_eQVzz/h_MHz": {"HSE06": 4.53, "DD-PBE0": 4.53, "r²SCAN": 4.26, "PBEsol": 3.76}, "η_in_HSE06": 0.19}, {"nucleus": "¹⁹F", "count": 1, "role": "the defect's own", "place_Å": "0.83 0.48 -1.06", "from_the_nearest_atom_with_the_most_spin_Å": 2.86, "neighbours": "1 Zn at 2.20 Å and 3 In at 2.29 to 2.30 Å", "spin_on_each_atom": {"HSE06": 0.007, "DD-PBE0": 0.007, "r²SCAN": 0.007, "PBEsol": 0.008}, "spin_in_its_sphere_in_HSE06": {"p": 0.005}, "isotropic_a_MHz": {"HSE06": 18.6, "DD-PBE0": 18.6, "r²SCAN": 13.8, "PBEsol": 8.7}, "core's_part_of_a_in_HSE06_MHz": -7.33, "axial_b_MHz": {"HSE06": 13.7, "DD-PBE0": 13.7, "r²SCAN": 14.3, "PBEsol": 13.8}, "principal_values_in_HSE06_MHz": [45.9, 5.41, 4.46], "axis_of_b_in_HSE06": "-0.60 -0.35 0.72"}, {"nucleus": "⁶⁹Ga", "count": 2, "place_Å": "-0.81 -2.39 0.93", "from_the_nearest_atom_with_the_most_spin_Å": 1.92, "neighbours": "4 O at 1.87 to 2.21 Å and 1 N at 1.92 Å", "spin_on_each_atom": {"HSE06": -0.007, "DD-PBE0": -0.007, "r²SCAN": -0.009, "PBEsol": -0.006}, "spin_in_its_sphere_in_HSE06": {"s": -0.007, "p": -0.009, "d": 0.004}, "isotropic_a_MHz": {"HSE06": -123, "DD-PBE0": -123, "r²SCAN": -127, "PBEsol": -114}, "axial_b_MHz": {"HSE06": 1.48, "DD-PBE0": 1.49, "r²SCAN": 1.62, "PBEsol": 1.23}, "principal_values_in_HSE06_MHz": [-126, -124, -120], "quadrupole_coupling_eQVzz/h_MHz": {"HSE06": 22.3, "DD-PBE0": 22.3, "r²SCAN": 21.6, "PBEsol": 20.5}, "η_in_HSE06": 0.76}, {"nucleus": "⁶⁷Zn", "count": 1, "place_Å": "0.86 0.49 1.14", "from_the_nearest_atom_with_the_most_spin_Å": 1.95, "neighbours": "3 O at 1.94 to 2.15 Å, 1 N at 1.95 Å and 1 F at 2.20 Å", "spin_on_each_atom": {"HSE06": 0.005, "DD-PBE0": 0.005, "r²SCAN": 0.006, "PBEsol": 0.011}, "spin_in_its_sphere_in_HSE06": {"s": -0.007, "p": -0.004, "d": 0.012}, "isotropic_a_MHz": {"HSE06": -27.8, "DD-PBE0": -27.7, "r²SCAN": -30.6, "PBEsol": -26.2}, "axial_b_MHz": {"HSE06": -1.44, "DD-PBE0": -1.45, "r²SCAN": -1.72, "PBEsol": -2.02}, "principal_values_in_HSE06_MHz": [-30.7, -27.3, -25.5], "axis_of_b_in_HSE06": "-0.50 0.87 0.00", "quadrupole_coupling_eQVzz/h_MHz": {"HSE06": 23.7, "DD-PBE0": 23.8, "r²SCAN": 23.2, "PBEsol": 22.5}, "η_in_HSE06": 0.56}, {"nucleus": "¹¹⁵In", "count": 1, "place_Å": "-0.88 -0.51 -2.23", "from_the_nearest_atom_with_the_most_spin_Å": 3.3, "neighbours": "5 O at 2.10 to 2.20 Å and 1 F at 2.30 Å", "spin_on_each_atom": {"HSE06": -0.001, "DD-PBE0": -0.001, "r²SCAN": -0.002, "PBEsol": -0.001}, "spin_in_its_sphere_in_HSE06": {"s": -0.001, "p": -0.001}, "isotropic_a_MHz": {"HSE06": -26.9, "DD-PBE0": -26.4, "r²SCAN": -25.8, "PBEsol": -21.2}, "axial_b_MHz": {"HSE06": 0.37, "DD-PBE0": 0.37, "r²SCAN": 0.41, "PBEsol": 0.28}, "principal_values_in_HSE06_MHz": [-27.6, -26.9, -26.1], "quadrupole_coupling_eQVzz/h_MHz": {"HSE06": 183, "DD-PBE0": 183, "r²SCAN": 175, "PBEsol": 177}, "η_in_HSE06": 0.05}, {"nucleus": "¹⁷O", "count": 2, "place_Å": "-0.83 -2.35 3.13", "from_the_nearest_atom_with_the_most_spin_Å": 2.79, "neighbours": "2 Ga at 1.88 to 2.21 Å and 2 Zn at 1.96 to 1.98 Å", "spin_on_each_atom": {"HSE06": 0.031, "DD-PBE0": 0.031, "r²SCAN": 0.034, "PBEsol": 0.041}, "spin_in_its_sphere_in_HSE06": {"s": 0.002, "p": 0.028}, "isotropic_a_MHz": {"HSE06": -14.2, "DD-PBE0": -14.2, "r²SCAN": -14.6, "PBEsol": -11.4}, "core's_part_of_a_in_HSE06_MHz": 4.46, "axial_b_MHz": {"HSE06": -5.81, "DD-PBE0": -5.8, "r²SCAN": -6.33, "PBEsol": -7.03}, "principal_values_in_HSE06_MHz": [-25.8, -8.5, -8.32], "axis_of_b_in_HSE06": "-0.02 0.84 -0.54", "quadrupole_coupling_eQVzz/h_MHz": {"HSE06": 2.8, "DD-PBE0": 2.81, "r²SCAN": 2.79, "PBEsol": 2.84}, "η_in_HSE06": 0.88}, {"nucleus": "¹⁷O", "count": 2, "place_Å": "-2.43 0.47 -1.04", "from_the_nearest_atom_with_the_most_spin_Å": 2.81, "neighbours": "1 Ga at 1.96 Å and 3 In at 2.19 to 2.24 Å", "spin_on_each_atom": {"HSE06": 0.024, "DD-PBE0": 0.024, "r²SCAN": 0.028, "PBEsol": 0.034}, "spin_in_its_sphere_in_HSE06": {"s": 0.001, "p": 0.021}, "isotropic_a_MHz": {"HSE06": -7.73, "DD-PBE0": -7.71, "r²SCAN": -8.11, "PBEsol": -5.0}, "core's_part_of_a_in_HSE06_MHz": 3.55, "axial_b_MHz": {"HSE06": -4.58, "DD-PBE0": -4.57, "r²SCAN": -5.17, "PBEsol": -5.92}, "principal_values_in_HSE06_MHz": [-16.9, -3.24, -3.07], "axis_of_b_in_HSE06": "0.69 -0.36 0.63", "quadrupole_coupling_eQVzz/h_MHz": {"HSE06": -1.4, "DD-PBE0": -1.39, "r²SCAN": -1.31, "PBEsol": -1.33}, "η_in_HSE06": 0.25}, {"nucleus": "⁶⁷Zn", "count": 1, "place_Å": "-0.78 -0.45 3.63", "from_the_nearest_atom_with_the_most_spin_Å": 2.57, "neighbours": "4 O at 1.94 to 2.02 Å", "spin_on_each_atom": {"HSE06": 0.015, "DD-PBE0": 0.015, "r²SCAN": 0.017, "PBEsol": 0.025}, "spin_in_its_sphere_in_HSE06": {"s": -0.003, "p": -0.002, "d": 0.014}, "isotropic_a_MHz": {"HSE06": -14.5, "DD-PBE0": -14.6, "r²SCAN": -16.8, "PBEsol": -11.4}, "axial_b_MHz": {"HSE06": 1.91, "DD-PBE0": 1.92, "r²SCAN": 2.33, "PBEsol": 2.89}, "principal_values_in_HSE06_MHz": [-16.5, -16.4, -10.7], "axis_of_b_in_HSE06": "-0.09 -0.05 1.00", "quadrupole_coupling_eQVzz/h_MHz": {"HSE06": 7.13, "DD-PBE0": 7.15, "r²SCAN": 7.1, "PBEsol": 7.11}, "η_in_HSE06": 0.64}], "agreement_between_methods": {"about": "Each is against HSE06. The overlap is 1 − Σ|s − s′|/Σ(|s| + |s′|) over all atoms, and is 1 where their spins are the same. The counts and the mean are over the shells above that have a principal value of 5 MHz or more in HSE06, and the mean is of the changes' sizes, in the principal value whose axis lies nearest to that of HSE06's largest. DD-PBE0 has nearly HSE06's share of exact exchange in this host, so their agreement is little test.", "DD-PBE0": {"overlap_of_the_atoms'_spins": 1.0, "shells_with_the_same_sign_of_a": "8 of 8", "same_strongest_shell": true, "mean_change_in_the_largest_principal_value_percent": 0}, "r²SCAN": {"overlap_of_the_atoms'_spins": 0.97, "shells_with_the_same_sign_of_a": "8 of 8", "same_strongest_shell": false, "mean_change_in_the_largest_principal_value_percent": 10}, "PBEsol": {"overlap_of_the_atoms'_spins": 0.9, "shells_with_the_same_sign_of_a": "8 of 8", "same_strongest_shell": true, "mean_change_in_the_largest_principal_value_percent": 10}}, "host_crystal": {"space_group": "P2/m", "primitive_cell_Å": ["6.6346 0.0248 0.0275", "-1.6479 2.8543 0.0000", "1.6985 0.9806 8.6074"], "supercell_matrix": [[-2, -3, 1], [0, 3, -1], [-1, -3, -1]], "nearest_image_Å": 13.2}, "run_times": ["a rough start in PBEsol or PBEsol+U, an HSE06 relaxation, and the couplings in HSE06 and then in the three other methods, in VASP (168 atoms): 6,133 s on 32 vCPUs (AMD EPYC)."]}